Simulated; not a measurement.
{"formula": "Sr3Se2S", "space_group": "P-3m1", "property": "band gap", "method": {"name": "HSE06, without phonons or spin–orbit coupling, but for the values that name the coupling", "program": "dft", "known_error": "In our tests on 150 semiconductors to which it gave 1 to 4 eV, HSE06 missed the measured gap by 0.3 eV on average, and was up to about 1 eV too narrow in ionic ones."}, "notes": ["The change that spin–orbit coupling makes to the gap is from HSE06 made self-consistent with it.", "In our tests on 16 gaps under 4 eV, HSE06 with the coupling was 0.2 eV narrower than measured on average, and it can be 1 eV narrower in an ionic crystal."], "structure": {"cell": {"a": 4.359, "c": 10.686}, "sites": [["Sr", "1a", 0, 0, 0], ["Sr", "2d", "1/3", "2/3", 0.3406], ["Se", "2d", "1/3", "2/3", 0.8297], ["S", "1b", 0, 0, 0.5]], "relaxed_in": "r²SCAN+rVV10", "starting_structure": "a calculated one from the Open Quantum Materials Database"}, "values": {"band_gap_eV": 3.11, "gap_type": "indirect", "valence_top_at": "Γ", "conduction_bottom_at": "M", "least_direct_gap_eV": 3.71, "least_direct_gap_at": "M", "band_gap_with_spin_orbit_eV": 2.98, "least_direct_gap_with_spin_orbit_eV": 3.61}, "ground_state": {"method": "r²SCAN+rVV10", "program": "dft", "energy_above_hull_meV_per_atom": 5, "band_gap_eV": 2.61, "magnetic_order": "none"}, "run_times": {"this_property": ["HSE06 single point with band energies (6 atoms, 81 k-points, bands at 2 k-points): 16 s on 16 vCPUs (AMD EPYC).", "r²SCAN+SOC single point with band energies (6 atoms, 50 k-points, with a search for the band edges over many further k-points): 6 s on 16 vCPUs (AMD EPYC).", "HSE06+SOC single point with band energies (6 atoms, 81 k-points, bands at 1 k-point): 1.8 min on 16 vCPUs (AMD EPYC).", "r²SCAN single point, 2 runs (6 atoms): 6 s (81 k-points) and 7 s (243 k-points) on 4 vCPUs (AMD EPYC).", "r²SCAN single point with band energies, 2 runs (6 atoms, 81 k-points): 7 s (bands at 11 k-points) and 12 s (bands at 58 k-points) on 4 vCPUs (AMD EPYC).", "Together these used 36 vCPU-minutes."]}}